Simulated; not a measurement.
{"formula": "CdThMo3O12", "space_group": "P6_3/m", "property": "lattice thermal conductivity", "of": {"temperature_K": 600}, "method": {"name": "the phonons' Boltzmann equation with three-phonon, four-phonon and isotope scattering, and wave-like tunnelling between branches, on forces from r²SCAN", "program": "The DFT code, phono3py 4.13 and FourPhonon 1.3, with our own scripts for the force constants", "known_error": "In our tests near 300 K, some in PBEsol, crystals that were too anharmonic for this method or had imaginary modes came out at 0.3 to 4 times the measured value."}, "notes": ["An element's sites are numbered in the order in which the structure lists them.", "Wavevectors q are in the reciprocal axes of the conventional cell.", "The vibrations are calculated without spin–orbit coupling, which can shift them with such heavy atoms.", "The remaining notes are on the crystal's structure and ground state.", "In a wide-gap oxide of Ti, V, Nb, Ta, Mo or W, the gap in r²SCAN is typically 0 to 15% below the measured edge of absorption, by our tests."], "caution": "Some of these results are doubtful; see the notes after them.", "values": {"conductivity_W_per_m_K": null}, "structure": {"cell": {"a": 9.832, "c": 6.359}, "sites": [["Cd", "2b", 0, 0, 0], ["Th", "2c", "1/3", "2/3", 0.25], ["Mo", "6h", 0.3879, 0.0973, 0.25], ["O", "6h", 0.0487, 0.4887, 0.25], ["O", "6h", 0.1783, 0.0176, 0.25], ["O", "12i", 0.2152, 0.7478, 0.5255]], "relaxed_in": "r²SCAN", "starting_structure": "a measured one from the Crystallography Open Database"}, "ground_state": {"method": "r²SCAN", "program": "dft", "energy_above_hull_meV_per_atom": 0, "magnetic_order": "none"}, "notes_on_the_results": {"notes": ["The conductivity isn't settled, since at 600 K the calculated widths of its phonons are on average 12.4% of their frequencies, and we trust this perturbation theory only up to 8%. Without four-phonon scattering, whose calculated rates are unsure once they are so high, the mean width would be 6.2%. The fitted force constants give no imaginary phonon.", "The solution itself came to 0.95 W/(m K), as a mean over directions. That and the figures below may be far off, and count as no values. In our tests, crystals that were too anharmonic mostly came out at 0.4 to 0.9 times their measured conductivities, but CuI at 4 times. The force constants were fitted to the forces in 44 randomly displaced supercells, with Born charges found by perturbation theory with r²SCAN.", "By direction, the solution came to 0.92 W/(m K) in the plane of a and b, and 1.02 along c.", "The heat capacity is 2.41 MJ/(m³ K). In displacements as large as classical thermal motion's, the cubic forces are 20% of the harmonic ones. The strongest bonds set that figure, which says little of a loosely held atom. Over all the modes, most of which carry little heat, the phonons' widths are on average 12.4% of their frequencies, and would be 6.2% without four-phonon scattering. Four-phonon collisions make 40% of the scattering of those that carry the heat.", "Half of the heat is carried by phonons below 39 cm⁻¹, and nine tenths below 327, in a spectrum that reaches 987 and whose widest gap runs from 401 to 741. Half is carried by free paths of over 2.9 nm, in modes that hold 0.70% of the heat capacity. Half is carried by phonons that are faster than 2.1 km/s, and half by those that live longer than 1.3 ps. These medians follow whichever modes still carry the heat, so more scattering can raise them.", "By frequency, in steps of 100 cm⁻¹ from zero, the shares of the heat are 73, 11, 3, 6, 0, 0, 0, 1 and 5%, with 1% above 900. By branch, counted from the lowest at each wavevector, the first 6 carry 18, 25, 16, 1, 1 and 1%, and the other 96 together 37%.", "These are the 8 modes with the largest shares of the heat on this mesh of 175 wavevectors, each with its number of equivalent wavevectors, its frequency, speed and lifetime, and their joint share: branch 2 at q = (1/5, 0, 0), ×6, 20 cm⁻¹, 2.5 km/s, 13 ps, 12.3%; branch 1 at q = (1/5, 0, 1/7), ×12, 24 cm⁻¹, 2.2 km/s, 7.1 ps, 9.0%; branch 3 at q = (1/5, 0, 0), ×6, 27 cm⁻¹, 3.3 km/s, 4.4 ps, 7.5%; branch 2 at q = (1/5, 0, 1/7), ×12, 25 cm⁻¹, 2.3 km/s, 3.7 ps, 5.5%; branch 3 at q = (0, 0, 1/7), ×2, 34 cm⁻¹, 4.3 km/s, 3.0 ps, 3.1%; branch 1 at q = (1/5, 0, 0), ×6, 17 cm⁻¹, 2.1 km/s, 4.2 ps, 3.0%; branch 3 at q = (1/5, 0, 1/7), ×12, 41 cm⁻¹, 3.4 km/s, 0.88 ps, 2.7%; branch 2 at q = (1/5, 0, 2/7), ×12, 39 cm⁻¹, 2.4 km/s, 1.2 ps, 1.5%. The modes nearest Γ also stand for the longer waves that the mesh misses, so their shares, and those of the lowest frequencies, depend on the mesh. The four-phonon rates are sampled at random, so the lifetime and share of a mode that is scattered mostly that way can be far off.", "It would be 34% higher without four-phonon scattering, the same with one isotope of each element, and the same by relaxation times. Tunnelling between modes gives 68% of it, or 0.64 W/(m K), which is left out of the shares of the heat above. Our own correction for the longest sound waves, which phono3py's mesh samples poorly, gives 5% of the conductivity. In grains of 100 nm, whose walls scatter every phonon, it is 0.93 W/(m K), or 98% as much. That includes 0.64 W/(m K) of tunnelling, which was calculated again with the walls' scattering added to the modes' widths. Of the heat in those grains, tunnelling aside, half is carried below 43 cm⁻¹ and nine tenths below 337, and the lowest three branches carry 56%. With tunnelling, the conductivity within such a grain is 0.89 W/(m K) along a, 0.89 along b and 1.00 along c. Tunnelling isn't calculated again for the mean values without four-phonon scattering and with one isotope of each element, but is held at 0.64 W/(m K).", "By the fitted force constants, the lowest optical mode at Γ is 58 cm⁻¹, with 82% of its kinetic energy on O (65% on O3 and 16% on O1) and 18% on Mo; and the lowest mode of the waves that double the cell, at M, is 33 cm⁻¹, with 56% of its kinetic energy on O (40% on O3 and 13% on O1), 25% on Mo and 11% on Th. Under 40 cm⁻¹ the fit can be off by tens of cm⁻¹, and can hide a weak instability. A mode can be low because its atoms are heavy, so these shares needn't show which atom is held most loosely.", "At 600 K its phonons are strongly damped. Heat then also shifts their frequencies, which is left out, and can change the value by a third or more.", "A separate calculation of its harmonic spectrum, by frozen waves, found no imaginary mode at its own wavevectors."]}, "run_times": {"this_property": ["Drawing of randomly displaced supercells: 3 s on 4 vCPUs (AMD EPYC).", "r²SCAN single point, 46 runs: from 11 s (102 atoms, 2 k-points) to 49 s (170 atoms, 4 k-points) on 16 vCPUs, summing to 20 min.", "r²SCAN single point, 2 runs (102 atoms, 1 k-point): 28 s each on 4 vCPUs (AMD EPYC).", "r²SCAN DFPT permittivity and Born charges with their ground state (34 atoms, 36 k-points, further k-points of its own for the field's response): 19 s on 16 vCPUs (AMD EPYC).", "phono3py and FourPhonon, phonon Boltzmann transport with three-phonon scattering and randomly sampled four-phonon processes, after a fit of force constants to given forces (34 atoms, 175 three-phonon q-points): 5.6 min on 16 vCPUs (AMD EPYC).", "Together these used 7.0 vCPU-hours."]}}